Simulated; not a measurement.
{"formula": "Tl2SiS3", "space_group": "P-1", "property": "point defect", "of": {"defect": "S vacancy", "site": ["S", "2i", 0.1277, 0.5076, 0.2269]}, "method": {"name": "DD-RSH-CAM supercell at one k-point, with the atoms held where r²SCAN+rVV10 left them after a search in PBEsol, and corrected for its size", "program": "VASP 6.6.1, with our DFT code for the band gap and the permittivities, and pydefect 0.10.1 for the correction", "known_error": "Seven anion vacancies' levels were 0.2 eV from measured ones on average."}, "notes": ["Only the nearest neighbours are listed, so longer bonds may be left out.", "The remaining notes are on the crystal's structure and ground state.", "The gap in r²SCAN+rVV10 is typically 20 to 30% too narrow, by our tests.", "With spin–orbit coupling a gap in r²SCAN+rVV10 is usually too narrow, so it needn't be nearer the real one than the gap without."], "caution": "Some of these results are doubtful; see the notes after them.", "values": {"host_band_gap_eV": 2.92, "stable_charges": [2, 0, -2], "further_charges_may_be_stable": true, "transition_levels": [{"charges": "+2/0", "above_valence_band_eV": 1.05, "below_conduction_band_eV": 1.87}, {"charges": "0/-2", "above_valence_band_eV": 2.69, "below_conduction_band_eV": 0.23}]}, "structure": {"cell": {"a": 6.549, "b": 6.681, "c": 8.328, "alpha": 68.2, "beta": 90.86, "gamma": 68.52}, "sites": [["Tl", "2i", 0.0592, 0.1115, 0.1713], ["Tl", "2i", 0.3112, 0.2574, 0.6098], ["Si", "2i", 0.4538, 0.4318, 0.1789], ["S", "2i", 0.1277, 0.5076, 0.2269], ["S", "2i", 0.2996, 0.7474, 0.5977], ["S", "2i", 0.479, 0.7511, 0.9962]], "relaxed_in": "r²SCAN+rVV10", "starting_structure": "a calculated one from the Materials Project"}, "ground_state": {"method": "r²SCAN+rVV10", "program": "our DFT code", "energy_above_hull_meV_per_atom": 0, "magnetic_order": "none"}, "notes_on_the_results": {"notes": ["Charges from +2 to −2 were calculated, in a supercell of 48 atoms whose images lie 10.7 Å apart. There, at one mean-value k-point, away from Γ, VASP relaxed twelve defect structures with PBEsol, and then, with r²SCAN+rVV10, the best at each charge that the defect held. A relaxation stops, often at its first step in the second functional, once it is predicted to gain under 4 meV more in the first or 8 meV in the second, and that gain is counted. One that runs out of steps may have up to 50 meV left. The size correction (after Kumagai and Oba) uses a static permittivity of 12 to 22 by axis. Of three sites it is on the one that is lowest at a charge of +2, by 0.03 and 0.78 eV in PBEsol. Its other charges were started only there, and on another site its levels may differ.", "VASP then ran DD-RSH-CAM on five of the defect's structures and on the perfect cell, with the atoms held. Those are the states that were stable in r²SCAN or might become so, and the hybrid hasn't tested any other charge. The valence-band top is the perfect cell's highest level, moved by r²SCAN's step from its k-point to the true top, and the gap of 2.9 eV is DD-RSH-CAM's by our DFT code. These values leave out spin–orbit coupling, which narrows the ground state's gap by 0.13 eV. DD-RSH-CAM's share of exact exchange falls from 100% at short range to 16% at long range, which is the inverse of the crystal's electronic permittivity, and is half way between at 0.4 Å.", "As the Fermi level rises through the gap, the defect's charge goes from +2 to 0, then −2. (+2/0) lies 1.05 eV above the valence-band top and 1.87 eV below the conduction-band bottom. It takes more than one electron at once, but there the charge +1 lies 0.00 eV higher, so near that a negative U isn't shown. (0/−2) lies 2.69 eV above the valence-band top and 0.23 eV below the conduction-band bottom. It takes more than one electron at once, but there the charge −1 lies 0.04 eV higher, so near that a negative U isn't shown.", "Counting from the valence-band top, the study from r²SCAN+rVV10's energies, in HSE06's gap of 2.6 eV, has (+2/+1) at 0.79 eV; (+1/0) at 0.85 eV; (0/−2) at 2.45 eV. That puts (+2/+1) 1.85 eV, (+1/0) 1.79 eV and (0/−2) 0.19 eV below HSE06's conduction-band bottom.", "At a charge of +2, its nearest Si (at first 2.09 Å away) moves about 0.65 Å outwards. At a charge of 0, its nearest Si (at first 2.09 Å away) moves about 0.35 Å inwards. At a charge of −2, one Tl atom nearby moves 2.0 Å towards the site, and then has 1 Si at 3.02 Å, 2 S at 3.09 to 3.60 Å and 4 Tl at 3.19 to 3.62 Å.", "That near the conduction-band bottom, and at so high a charge, (0/−2) may not lie in the gap at all, given the error of the correction for the cell's size.", "The study in r²SCAN has these doubts, which the hybrid hasn't tested. With the Fermi level at the conduction-band bottom, Si on S's site and a distant vacancy of Si together cost 1.8 eV less, so there this vacancy may turn into such a pair.", "The remaining notes are on the crystal's structure and ground state.", "Learned potentials relaxed some other structures of this formula and put them higher, and DFT didn't calculate them, so one may still be lower."]}, "run_times": {"this_property": ["Our DFT code, r²SCAN DFPT permittivity and Born charges with their ground state (12 atoms, 48 k-points, further k-points of its own for the field's response): 36 s on 16 vCPUs (AMD EPYC).", "Our DFT code, RPA@r²SCAN dielectric matrix at one q-point with its ground state (12 atoms, 4 k-points, 1,293 empty bands, 150 eV screening cutoff): 40 s on 16 vCPUs (AMD EPYC).", "Our DFT code, DD-RSH-CAM single point (12 atoms, 36 k-points): 63 s on 16 vCPUs (AMD EPYC).", "Our DFT code, DD-RSH-CAM's screened stand-in single point with band energies (12 atoms, 36 k-points, bands at 4 k-points): 1.9 min on 16 vCPUs (AMD EPYC).", "Our DFT code, r²SCAN single point (12 atoms, 36 k-points): 9 s on 4 vCPUs (AMD EPYC).", "Our DFT code, r²SCAN single point (12 atoms, 120 k-points): 8 s on 16 vCPUs (AMD EPYC).", "Our DFT code, r²SCAN single point with band energies, 2 runs (12 atoms, 36 k-points): 6 s (bands at 53 k-points) and 10 s (bands at 102 k-points) on 16 vCPUs (AMD EPYC).", "Our DFT code, r²SCAN single point with band energies, 2 runs (12 atoms, 36 k-points): 12 s (bands at 15 k-points) and 16 s (bands at 30 k-points) on 4 vCPUs (AMD EPYC).", "Our DFT code, HSE06 single point with band energies (12 atoms, 36 k-points, bands at 4 k-points): 2.4 min on 16 vCPUs (AMD EPYC).", "Our DFT code, r²SCAN single point with band energies (12 atoms, 60 k-points, bands at 4 k-points): 11 s on 4 vCPUs (AMD EPYC).", "Our DFT code, r²SCAN DFPT Γ-point phonons, permittivity and Born charges with their ground state (12 atoms, 48 k-points, further k-points of its own for the field's response): 44 s on 16 vCPUs (AMD EPYC).", "Our DFT code, r²SCAN DFPT Γ-point phonons with their ground state (12 atoms, 210 k-points): 83 s on 16 vCPUs (AMD EPYC).", "pydefect, finite-size charge corrections, 18 runs: 2 to 3 s each on 4 vCPUs, summing to 41 s.", "Its runs, timed or not, include those on the perfect crystal, and the semilocal search for the defect's structures."]}}